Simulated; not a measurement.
{"film": "amorphous In–Ga–Zn oxide (In:Ga:Zn = 2:3:1)", "defect": "an oxygen vacancy", "method": "Plane-wave PAW DFT in VASP 6.6.1, with the potentials In_d, Ga_d_GW, Zn, O and H, at 450 eV, in a periodic amorphous cell of about 72 metal atoms, made self-consistent at the one k-point (¼, ¼, ¼). Each run begins with a rough one in PBEsol, which in a charged cell gives a BRMIX warning, as it starts from neutral atoms. Every run is a single point at a structure that r²SCAN relaxed in our DFT code, in a cell that a learned potential had quenched. A defect's structure is a minimum from a search about one site. It needn't be the lowest there, nor its charge the stable one. The cell has one defect for about 100 O, and a uniform background cancels any charge. Its O are matched to the perfect film's by the least movement, which also names any vacant site, and a distance from the defect is from the nearest of that site and its H. r²SCAN and LAK are meta-GGAs, and HSE06 is a screened hybrid. A shift is a core electron's binding energy, as XPS sees it, less its element's mean in the perfect cell. An initial-state shift has no hole, and is that of the depth of r²SCAN's 1s level, for the metals too. A shift with the hole comes from the cost in total energy of taking an electron from one atom's O 1s, In 3d, Ga 2p or Zn 2p shell and out of the cell, while the valence electrons relax, without spin, and the atoms and the other core electrons are held. That cost less the 1s level's depth is set against its mean over eight O, or two atoms of that metal, drawn at random from the perfect cell, and the difference is added to the initial-state shift. A defect's cell is aligned with the perfect one on the levels of the half of the atoms that lie furthest from the defect. The atoms described are any hydroxyl's O, the nearest metal to any H on metal and, where electrons are trapped, the nearby metal or pair of metals whose spheres gain most s electrons in r²SCAN. Beside an H, those must also match the metals that hold the electrons in our DFT code. If that leaves no O or no metal, the most changed one is added, which is that within 4 Å whose 1s level the defect moves most, up or down. In, Ga and Zn count as bonded to O within 2.65, 2.35 and 2.5 Å, and to H within 2.45, 2.2 and 2.25, and H to O within 1.3.", "film's_making": "The film is modelled by 8 cubic, periodic and stoichiometric cells of 174 atoms, with no surface and no hydrogen of their own. A learned potential cooled each from a melt, at 10 K/ps from 1,900 to 700 K, at no pressure. r²SCAN relaxed the cells to zero pressure, though a cube keeps a shear stress of about 1 GPa, and aged them: it put a vacancy (neutral, and +2) or a proton at each O, or a hydride beside each metal atom, relaxed, undid that and relaxed again, and kept any form that was over 0.04 eV lower with no O–O or metal–metal bond. A wider search can still find lower ones. A sputtered or ALD film isn't made so, and its structure may differ.", "known_errors": "An initial-state shift can have the wrong sign beside a defect: in our first 450 or so defects, r²SCAN's hole added 0.4 to 1.0 eV at a hydroxyl, and took 0.3 to 1.0 eV from a metal with trapped electrons, 0.2 ± 0.1 from a hydride's metal and 0.1 ± 0.2 from an O beside a vacancy. Beside a charged defect that was alone, with no free carriers, the shifts would be roughly 0.2 eV higher for each positive charge and lower for each negative one, which can be 100% of them, and that isn't added. The few drawn atoms leave the zero of the shifts with a hole unsure by about 0.04 eV, or 8% of a shift of 0.5 eV. In five defects' cells, a cutoff of 600 eV or four k-points moved r²SCAN's shifts by at most 0.01 eV, or 2% of their mean size. Between gases, such shifts were within about 5% of those of PySCF with all electrons, though each metal had only two or three gases. No larger cell was tried, and no second code has repeated a film.", "lab_check": "Against hydroxyls' measured O 1s shifts in eight crystalline hydroxides and oxyhydroxides, r²SCAN's were 14% (0.16 eV) off on average, mostly too small, which passes our bar of 25%. LAK's and HSE06's were 12% off. In amorphous InGaZnO₄, ZnGa₂O₄ and ZnAl₂O₄, seven separations of O 1s from a metal's line, less the same in that metal's own oxide, were 92% (0.23 eV) off in r²SCAN, which misses that bar, though the sources themselves scatter by 0.1 to 0.3 eV. The shifts of metal–metal bonds in GaSe and InSe had the right sign and were 33% too small, but are too few for a test. No shift at a vacancy or a hydride was checked.", "series": "XPS shifts: oxygen vacancies in amorphous In–Ga–Zn oxide (In:Ga:Zn = 2:3:1)", "cell": {"name": "cell 5, site 104", "atoms_with_no_defect": "In24 Ga36 Zn12 O102", "side_Å": 12.95, "film's_density_g/cm³": 5.81}, "charge": "+2", "metals_about_the_vacant_site_in_the_perfect_film": "In2Ga2", "atoms_within_4_Å_of_the_defect_or_described_below,_by_their_numbers_in_this_cell,_xyz_in_Å": "the vacant site: 0.00 0.00 0.00; Ga 48: 2.31 0.31 -0.42; In 6: -1.92 1.14 -1.02; Ga 45: -0.88 -2.36 -0.48; O 146: -2.31 -0.97 -0.88; O 118: -1.38 -1.96 1.35; In 5: -0.87 1.24 2.43; O 105: -2.53 1.07 1.11; O 137: 0.73 2.34 1.88; O 172: 0.85 -2.97 -0.13; O 87: -0.81 1.03 -2.81; O 96: 2.17 1.88 -1.20; O 140: -0.69 2.96 -0.78; O 131: 2.86 0.37 1.25; O 119: -0.34 -2.17 -2.31; O 169: 0.37 -0.20 3.25; O 108: 2.77 -1.13 -1.38; In 7: 0.68 2.54 -2.45; Ga 32: 2.15 0.13 2.97; In 12: -3.34 -1.33 1.04; Zn 65: 0.42 3.74 0.65; In 1: 1.67 -2.91 -2.11", "about_this_form": ["The perfect film here is a lower form of the cell, to which the search for this defect led, though the drawn atoms are the first form's."], "atoms": [{"line": "O 1s of atom 96", "is": "the most changed O within 4 Å", "neighbours_(and_how_many_O_each_metal_has)": "Ga at 1.76 Å (3 O), In at 2.06 Å (6 O), Zn at 2.17 Å (5 O)", "from_the_defect_Å": 3.11, "in_the_perfect_film": "Ga at 1.84 Å (4 O), In at 2.06 Å (6 O), Zn at 2.07 Å (5 O)", "moved_from_there_Å": 0.05, "initial-state_shift_in_r²SCAN_eV": 0.16, "of_which_the_change_from_the_perfect_film_eV": 0.64, "shift_with_the_hole_eV": {"r²SCAN": 0.1, "LAK": 0.11, "HSE06": 0.13}}, {"line": "Ga 2p of atom 48", "is": "the most changed metal within 4 Å", "neighbours": "O at 1.76, 1.76 and 1.79 Å; nearest metal Zn at 2.90 Å", "from_the_defect_Å": 2.37, "in_the_perfect_film": "O at 1.82, 1.84, 1.87 and 1.88 Å; nearest metal Zn at 3.13 Å", "moved_from_there_Å": 0.5, "initial-state_shift_in_r²SCAN_eV": 0.76, "of_which_the_change_from_the_perfect_film_eV": 1.19, "shift_with_the_hole_eV": {"r²SCAN": 0.72, "LAK": 0.66, "HSE06": 0.85}}], "other_atoms_within_4_Å": {"columns": "the atom (and its neighbours), its distance from the defect in Å, its initial-state shift in r²SCAN, and the change in that from the perfect film, in eV", "rows": ["In 6 (5 O, was 6 O) 2.46 0.47 0.66", "Ga 45 (5 O) 2.57 0.08 0.22", "O 146 (In3Ga) 2.66 0.38 0.42", "O 118 (InGa2) 2.75 0.47 0.14", "In 5 (4 O, was 5 O) 2.87 0.28 0.40", "O 105 (In3Ga) 2.96 1.02 0.53", "O 137 (InZn2) 3.09 -0.30 0.51", "O 172 (In2Ga) 3.09 -0.31 0.25", "O 87 (In2GaZn) 3.10 -0.44 0.24", "O 140 (In3Zn) 3.14 0.07 0.26", "O 131 (Ga2Zn) 3.14 0.21 0.60", "O 119 (InGaZn, was In2GaZn) 3.19 -0.53 0.13", "O 169 (In2Ga) 3.28 -0.21 0.29", "O 108 (InGa2) 3.29 0.52 0.63", "In 7 (6 O) 3.59 0.06 0.19", "Ga 32 (4 O) 3.67 -0.32 0.25", "In 12 (6 O) 3.74 0.31 0.20", "Zn 65 (4 O) 3.82 -0.14 0.15", "In 1 (6 O) 3.96 0.05 0.13"]}, "initial-state_shifts_in_r²SCAN_of_the_cell's_101_O": {"mean_change_from_the_perfect_film_of_the_12_within_4_Å_eV": 0.39, "greatest_eV": {"here": 1.02, "at_the_same_sites_in_the_perfect_film": 0.94}, "number_over_+0.8_eV": {"here": 5, "at_the_same_sites_in_the_perfect_film": 1}}, "rough_addition_to_the_shifts_beside_the_defect_if_it_were_alone,_with_no_background_or_free_carriers,_as_a_point_charge_in_the_film's_calculated_static_permittivity_eV": 0.4, "mean_seconds_for_one_hole_on_16_vCPUs,_with_the_last_two_starting_from_r²SCAN's_orbitals": {"the start in PBEsol": 292, "r²SCAN": 474, "LAK": 509, "HSE06": 2810}, "run_times": ["r²SCAN ground state, with core levels and field gradients, in VASP, 2 runs (173 to 174 atoms): 563 to 653 s each on 16 vCPUs (AMD EPYC).", "single points with a core hole in r²SCAN, then LAK, then HSE06, in VASP, 2 runs (173 atoms): 3,480 to 4,694 s each on 16 vCPUs (AMD EPYC, Intel Xeon).", "LAK ground state, with core levels and field gradients, in VASP (173 atoms): 1,055 s on 16 vCPUs (AMD EPYC).", "HSE06 ground state, with core levels and field gradients, in VASP (173 atoms): 4,261 s on 16 vCPUs (Intel Xeon)."]}